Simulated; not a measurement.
{"material": "amorphous Zn₀.₈Si₀.₂O₁.₂ on GaN", "family": "amorphous insulators on GaN and silicon carbide", "design": {"channel": "GaN", "host": "Zn", "guest": "Si", "share": 0.2, "nitrogen": 0}, "what": "one periodic stack of amorphous Zn₀.₈Si₀.₂O₁.₂ and GaN(0001), with two interfaces", "formula": "Ga120Zn52H18N120O87Si13", "method": "Quenched from the melt with the learned potential PET-MAD, and partly relaxed in r²SCAN with the channel's inner planes held. The barriers use this stack's line-up, HSE06 edges for the channel, and dielectric-dependent PBE0 edges for the vibrating glass. The channel is two mirrored halves, whose backs are capped with hydrogen and face each other across a gap.", "check_against_measurements": {"summary": "Barriers for holes were compared with 18 photoemission values from three groups, mostly of simple oxides on GaN. A change of insulator within one group's values was 0.63 eV off, against 1.03 eV for predicting no change, but among the metal oxides alone it was hardly better than predicting no change. Barriers for electrons failed the same check (1.6 eV off, no better than no change), and oxynitrides, the interface's own dipole and the other properties are unchecked.", "properties": {"barrier for holes": {"bar": "missed, with an error in a change of 0.63 eV, where 0.5 was allowed and predicting no change gives 1.03", "least_change_taken_as_resolved": "0.65 eV"}}, "failed": {"barrier for electrons": "an error in a change of 1.63 eV, against a bar of 0.50 and 1.60 for predicting no change"}}, "known_limit": "Against 12 measured cases on GaN and SiC, ten of this method's conduction edges were within about 0.8 eV, as often high as low. MgO's was about 3 eV too low, and that of an oxide of Al and Ti 1.5 eV too high. So a change in the barrier for electrons between insulators was no better than predicting none.", "caveats": ["By our own rule, a cell is partly crystallised if its cations' strongest Bragg peak is over half a perfect crystal's. Glassy ones have 0.15 to 0.4 of it, and some lie between.", "The hybrid's gaps of these glasses can miss those of real films by about 2 eV either way. Silica's is 9.9 eV against a measured 8.9 (Afanas'ev and Stesmans, 2000), and MgO's barriers on GaN are 2.3 eV for holes and 0.1 for electrons, against a measured 1.2 and 2.8 (Supardan and colleagues, 2019)."], "against_photoemission": "This very pair wasn't compared. In the check's ZnO on GaN, the barrier for holes is 0.71 eV below one group's measured value. This design may miss by another amount.", "quench_ps": 14.1, "partly_crystallised": false, "strongest_bragg_peak_of_the_cations": 0.161, "barriers_ev": {"electrons": 0.149, "holes": 1.093}, "r2scan_gap_at_one_k_point_ev": 2.306, "largest_force_left_ev_angstrom": 0.108, "structure_from_learned_potential": {"lattice_angstrom": [[9.567, 5.524, 0.0], [-9.567, 5.524, 0.0], [0.0, 0.0, 49.88]], "sites_fractional": [["Ga", 0.9937, 0.4999, 0.564], ["Ga", 0.1659, 0.8351, 0.5613], ["Ga", 0.9997, 0.0013, 0.5604], ["Ga", 0.1647, 0.3343, 0.5623], ["Ga", 0.3278, 0.6624, 0.5624], ["Ga", 0.3327, 0.1663, 0.5634], ["Ga", 0.5018, 0.5014, 0.5621], ["Ga", 0.6663, 0.8343, 0.5636], ["Ga", 0.4993, 0.0008, 0.5646], ["Ga", 0.6648, 0.331, 0.5629], ["Ga", 0.8359, 0.6726, 0.5599], ["Ga", 0.8337, 0.1671, 0.5615], ["N", 0.16, 0.665, 0.5499], ["N", 0.3347, 0.0005, 0.5502], ["N", 0.1669, 0.1687, 0.5496], ["N", 0.3329, 0.4989, 0.5495], ["N", 0.4975, 0.8329, 0.5511], ["N", 0.5, 0.3322, 0.5498], ["N", 0.6668, 0.6694, 0.5494], ["N", 0.8315, 0.9983, 0.5491], ["N", 0.6641, 0.1642, 0.5499], ["N", 0.8302, 0.5008, 0.5501], ["N", 0.0021, 0.8367, 0.5478], ["N", 0.9997, 0.3378, 0.5497], ["Ga", 0.1653, 0.666, 0.5107], ["Ga", 0.3343, 0.0005, 0.5108], ["Ga", 0.1674, 0.1673, 0.5105], ["Ga", 0.3333, 0.4998, 0.5105], ["Ga", 0.4999, 0.8337, 0.5113], ["Ga", 0.5001, 0.333, 0.5108], ["Ga", 0.6662, 0.6673, 0.5104], ["Ga", 0.8326, 0.9993, 0.5103], ["Ga", 0.6657, 0.1659, 0.5108], ["Ga", 0.8331, 0.4994, 0.5106], ["Ga", 0.0007, 0.834, 0.5094], ["Ga", 0.0003, 0.3344, 0.5106], ["N", 0.0, 0.5, 0.4976], ["N", 0.1667, 0.8333, 0.4976], ["N", 0.0, 0.0, 0.4976], ["N", 0.1667, 0.3333, 0.4976], ["N", 0.3333, 0.6667, 0.4976], ["N", 0.3333, 0.1667, 0.4976], ["N", 0.5, 0.5, 0.4976], ["N", 0.6667, 0.8333, 0.4976], ["N", 0.5, 0.0, 0.4976], ["N", 0.6667, 0.3333, 0.4976], ["N", 0.8333, 0.6667, 0.4976], ["N", 0.8333, 0.1667, 0.4976], ["Ga", 0.0, 0.5, 0.4584], ["Ga", 0.1667, 0.8333, 0.4584], ["Ga", 0.0, 0.0, 0.4584], ["Ga", 0.1667, 0.3333, 0.4584], ["Ga", 0.3333, 0.6667, 0.4584], ["Ga", 0.3333, 0.1667, 0.4584], ["Ga", 0.5, 0.5, 0.4584], ["Ga", 0.6667, 0.8333, 0.4584], ["Ga", 0.5, 0.0, 0.4584], ["Ga", 0.6667, 0.3333, 0.4584], ["Ga", 0.8333, 0.6667, 0.4584], ["Ga", 0.8333, 0.1667, 0.4584], ["N", 0.1667, 0.6667, 0.4455], ["N", 0.3333, 1.0, 0.4455], ["N", 0.1667, 0.1667, 0.4455], ["N", 0.3333, 0.5, 0.4455], ["N", 0.5, 0.8333, 0.4455], ["N", 0.5, 0.3333, 0.4455], ["N", 0.6667, 0.6667, 0.4455], ["N", 0.8333, 1.0, 0.4455], ["N", 0.6667, 0.1667, 0.4455], ["N", 0.8333, 0.5, 0.4455], ["N", 0.0, 0.8333, 0.4455], ["N", 1.0, 0.3333, 0.4455], ["Ga", 0.1667, 0.6667, 0.4063], ["Ga", 0.3333, 1.0, 0.4063], ["Ga", 0.1667, 0.1667, 0.4063], ["Ga", 0.3333, 0.5, 0.4063], ["Ga", 0.5, 0.8333, 0.4063], ["Ga", 0.5, 0.3333, 0.4063], ["Ga", 0.6667, 0.6667, 0.4063], ["Ga", 0.8333, 1.0, 0.4063], ["Ga", 0.6667, 0.1667, 0.4063], ["Ga", 0.8333, 0.5, 0.4063], ["Ga", 0.0, 0.8333, 0.4063], ["Ga", 1.0, 0.3333, 0.4063], ["N", 0.0, 0.5, 0.3935], ["N", 0.1667, 0.8333, 0.3935], ["N", 0.0, 0.0, 0.3935], ["N", 0.1667, 0.3333, 0.3935], ["N", 0.3333, 0.6667, 0.3935], ["N", 0.3333, 0.1667, 0.3935], ["N", 0.5, 0.5, 0.3935], ["N", 0.6667, 0.8333, 0.3935], ["N", 0.5, 0.0, 0.3935], ["N", 0.6667, 0.3333, 0.3935], ["N", 0.8333, 0.6667, 0.3935], ["N", 0.8333, 0.1667, 0.3935], ["Ga", 0.0, 0.5, 0.3542], ["Ga", 0.1667, 0.8333, 0.3542], ["Ga", 0.0, 0.0, 0.3542], ["Ga", 0.1667, 0.3333, 0.3542], ["Ga", 0.3333, 0.6667, 0.3542], ["Ga", 0.3333, 0.1667, 0.3542], ["Ga", 0.5, 0.5, 0.3542], ["Ga", 0.6667, 0.8333, 0.3542], ["Ga", 0.5, 0.0, 0.3542], ["Ga", 0.6667, 0.3333, 0.3542], ["Ga", 0.8333, 0.6667, 0.3542], ["Ga", 0.8333, 0.1667, 0.3542], ["N", 0.1667, 0.6667, 0.3414], ["N", 0.3333, 1.0, 0.3414], ["N", 0.1667, 0.1667, 0.3414], ["N", 0.3333, 0.5, 0.3414], ["N", 0.5, 0.8333, 0.3414], ["N", 0.5, 0.3333, 0.3414], ["N", 0.6667, 0.6667, 0.3414], ["N", 0.8333, 1.0, 0.3414], ["N", 0.6667, 0.1667, 0.3414], ["N", 0.8333, 0.5, 0.3414], ["N", 0.0, 0.8333, 0.3414], ["N", 1.0, 0.3333, 0.3414], ["H", 0.3333, 1.0, 0.3209], ["H", 0.1667, 0.1667, 0.3209], ["H", 0.3333, 0.5, 0.3209], ["H", 0.5, 0.8333, 0.3209], ["H", 0.6667, 0.6667, 0.3209], ["H", 0.6667, 0.1667, 0.3209], ["H", 0.8333, 0.5, 0.3209], ["H", 0.0, 0.8333, 0.3209], ["H", 1.0, 0.3333, 0.3209], ["Ga", 0.0025, 0.5035, 0.0006], ["Ga", 0.1674, 0.8329, 0.0004], ["Ga", 0.9995, 0.0042, 0.9991], ["Ga", 0.1703, 0.335, 0.9996], ["Ga", 0.3331, 0.6664, 0.0015], ["Ga", 0.3332, 0.1666, 0.9999], ["Ga", 0.5037, 0.5044, 0.9993], ["Ga", 0.665, 0.8328, 0.9994], ["Ga", 0.4981, 0.9978, 0.9985], ["Ga", 0.6664, 0.3351, 0.9995], ["Ga", 0.834, 0.6673, 0.9989], ["Ga", 0.8339, 0.1679, 0.007], ["N", 0.1673, 0.6673, 0.0141], ["N", 0.3359, 0.0013, 0.0127], ["N", 0.1671, 0.169, 0.0129], ["N", 0.3357, 0.5005, 0.0132], ["N", 0.4992, 0.8338, 0.0129], ["N", 0.5006, 0.3343, 0.0126], ["N", 0.67, 0.6695, 0.0129], ["N", 0.8317, 0.9999, 0.0131], ["N", 0.6653, 0.1667, 0.0126], ["N", 0.8342, 0.5001, 0.0124], ["N", 0.9986, 0.8359, 0.0123], ["N", 0.0013, 0.3349, 0.0132], ["Ga", 0.1672, 0.6674, 0.0525], ["Ga", 0.3337, 0.0002, 0.0517], ["Ga", 0.1669, 0.167, 0.0518], ["Ga", 0.3343, 0.5001, 0.052], ["Ga", 0.5001, 0.8336, 0.0519], ["Ga", 0.4996, 0.3336, 0.0516], ["Ga", 0.6672, 0.6666, 0.0517], ["Ga", 0.8333, 0.9978, 0.0527], ["Ga", 0.6643, 0.1665, 0.0525], ["Ga", 0.8334, 0.5004, 0.0517], ["Ga", 0.9996, 0.8334, 0.0514], ["Ga", 0.0023, 0.3354, 0.0528], ["N", 0.0, 0.5, 0.0649], ["N", 0.1667, 0.8333, 0.0649], ["N", 0.0, 0.0, 0.0649], ["N", 0.1667, 0.3333, 0.0649], ["N", 0.3333, 0.6667, 0.0649], ["N", 0.3333, 0.1667, 0.0649], ["N", 0.5, 0.5, 0.0649], ["N", 0.6667, 0.8333, 0.0649], ["N", 0.5, 0.0, 0.0649], ["N", 0.6667, 0.3333, 0.0649], ["N", 0.8333, 0.6667, 0.0649], ["N", 0.8333, 0.1667, 0.0649], ["Ga", 0.0, 0.5, 0.1041], ["Ga", 0.1667, 0.8333, 0.1041], ["Ga", 0.0, 0.0, 0.1041], ["Ga", 0.1667, 0.3333, 0.1041], ["Ga", 0.3333, 0.6667, 0.1041], ["Ga", 0.3333, 0.1667, 0.1041], ["Ga", 0.5, 0.5, 0.1041], ["Ga", 0.6667, 0.8333, 0.1041], ["Ga", 0.5, 0.0, 0.1041], ["Ga", 0.6667, 0.3333, 0.1041], ["Ga", 0.8333, 0.6667, 0.1041], ["Ga", 0.8333, 0.1667, 0.1041], ["N", 0.1667, 0.6667, 0.117], ["N", 0.3333, 1.0, 0.117], ["N", 0.1667, 0.1667, 0.117], ["N", 0.3333, 0.5, 0.117], ["N", 0.5, 0.8333, 0.117], ["N", 0.5, 0.3333, 0.117], ["N", 0.6667, 0.6667, 0.117], ["N", 0.8333, 1.0, 0.117], ["N", 0.6667, 0.1667, 0.117], ["N", 0.8333, 0.5, 0.117], ["N", 0.0, 0.8333, 0.117], ["N", 1.0, 0.3333, 0.117], ["Ga", 0.1667, 0.6667, 0.1562], ["Ga", 0.3333, 1.0, 0.1562], ["Ga", 0.1667, 0.1667, 0.1562], ["Ga", 0.3333, 0.5, 0.1562], ["Ga", 0.5, 0.8333, 0.1562], ["Ga", 0.5, 0.3333, 0.1562], ["Ga", 0.6667, 0.6667, 0.1562], ["Ga", 0.8333, 1.0, 0.1562], ["Ga", 0.6667, 0.1667, 0.1562], ["Ga", 0.8333, 0.5, 0.1562], ["Ga", 0.0, 0.8333, 0.1562], ["Ga", 1.0, 0.3333, 0.1562], ["N", 0.0, 0.5, 0.169], ["N", 0.1667, 0.8333, 0.169], ["N", 0.0, 0.0, 0.169], ["N", 0.1667, 0.3333, 0.169], ["N", 0.3333, 0.6667, 0.169], ["N", 0.3333, 0.1667, 0.169], ["N", 0.5, 0.5, 0.169], ["N", 0.6667, 0.8333, 0.169], ["N", 0.5, 0.0, 0.169], ["N", 0.6667, 0.3333, 0.169], ["N", 0.8333, 0.6667, 0.169], ["N", 0.8333, 0.1667, 0.169], ["Ga", 0.0, 0.5, 0.2083], ["Ga", 0.1667, 0.8333, 0.2083], ["Ga", 0.0, 0.0, 0.2083], ["Ga", 0.1667, 0.3333, 0.2083], ["Ga", 0.3333, 0.6667, 0.2083], ["Ga", 0.3333, 0.1667, 0.2083], ["Ga", 0.5, 0.5, 0.2083], ["Ga", 0.6667, 0.8333, 0.2083], ["Ga", 0.5, 0.0, 0.2083], ["Ga", 0.6667, 0.3333, 0.2083], ["Ga", 0.8333, 0.6667, 0.2083], ["Ga", 0.8333, 0.1667, 0.2083], ["N", 0.1667, 0.6667, 0.2211], ["N", 0.3333, 1.0, 0.2211], ["N", 0.1667, 0.1667, 0.2211], ["N", 0.3333, 0.5, 0.2211], ["N", 0.5, 0.8333, 0.2211], ["N", 0.5, 0.3333, 0.2211], ["N", 0.6667, 0.6667, 0.2211], ["N", 0.8333, 1.0, 0.2211], ["N", 0.6667, 0.1667, 0.2211], ["N", 0.8333, 0.5, 0.2211], ["N", 0.0, 0.8333, 0.2211], ["N", 1.0, 0.3333, 0.2211], ["H", 0.3333, 1.0, 0.2416], ["H", 0.1667, 0.1667, 0.2416], ["H", 0.3333, 0.5, 0.2416], ["H", 0.5, 0.8333, 0.2416], ["H", 0.6667, 0.6667, 0.2416], ["H", 0.6667, 0.1667, 0.2416], ["H", 0.8333, 0.5, 0.2416], ["H", 0.0, 0.8333, 0.2416], ["H", 1.0, 0.3333, 0.2416], ["O", 0.711, 0.7278, 0.908], ["Zn", 0.9055, 0.8654, 0.8374], ["Zn", 0.4465, 0.6402, 0.7676], ["O", 0.3081, 0.0932, 0.6593], ["O", 0.2221, 0.0538, 0.8889], ["O", 0.2856, 0.8452, 0.6462], ["Zn", 0.2913, 0.6135, 0.8937], ["Zn", 0.9787, 0.8264, 0.7751], ["O", 0.0091, 0.7045, 0.7519], ["O", 0.7147, 0.7407, 0.647], ["Zn", 0.5636, 0.1859, 0.8315], ["O", 0.3524, 0.0795, 0.8419], ["O", 0.1667, 0.3714, 0.9637], ["Zn", 0.8496, 0.0719, 0.6744], ["Zn", 0.703, 0.2396, 0.7517], ["Zn", 0.1593, 0.6798, 0.6668], ["Zn", 0.4646, 0.8555, 0.8505], ["Zn", 0.6818, 0.159, 0.9488], ["Zn", 0.3542, 0.9589, 0.6777], ["O", 0.907, 0.5796, 0.8504], ["O", 0.9653, 0.3606, 0.7677], ["O", 0.0379, 0.5218, 0.964], ["O", 0.316, 0.1875, 0.7868], ["O", 0.849, 0.2066, 0.8121], ["Zn", 0.9089, 0.3857, 0.6771], ["Zn", 0.4942, 0.8189, 0.9465], ["O", 0.9467, 0.2549, 0.6943], ["Zn", 0.5981, 0.7105, 0.8247], ["Zn", 0.27, 0.6173, 0.8229], ["O", 0.7787, 0.5201, 0.6355], ["O", 0.4248, 0.2974, 0.8716], ["O", 0.7221, 0.9937, 0.6434], ["O", 0.659, 0.3137, 0.9625], ["O", 0.6299, 0.0519, 0.8444], ["Zn", 0.6784, 0.5996, 0.6168], ["O", 0.5279, 0.2365, 0.7532], ["Zn", 0.6005, 0.9533, 0.7217], ["Si", 0.9986, 0.3214, 0.7979], ["O", 0.4282, 0.6205, 0.8057], ["Zn", 0.2776, 0.9162, 0.7311], ["O", 0.4808, 0.7612, 0.9095], ["Zn", 0.7327, 0.9376, 0.7686], ["Zn", 0.873, 0.6728, 0.6612], ["O", 0.8509, 0.8673, 0.7578], ["Zn", 0.9807, 0.4586, 0.8501], ["Zn", 0.3399, 0.3387, 0.6126], ["O", 0.9675, 0.4868, 0.6028], ["O", 0.0009, 0.9871, 0.5983], ["Zn", 0.4761, 0.195, 0.7157], ["O", 0.5264, 0.9965, 0.962], ["O", 0.6598, 0.8294, 0.9631], ["O", 0.676, 0.5223, 0.8704], ["Zn", 0.7489, 0.471, 0.9388], ["O", 0.8442, 0.161, 0.5975], ["O", 0.293, 0.6819, 0.8603], ["Zn", 0.4096, 0.4545, 0.7143], ["Zn", 0.9547, 0.3895, 0.9105], ["O", 0.3326, 0.1701, 0.6001], ["Zn", 0.1425, 0.4856, 0.6164], ["Zn", 0.136, 0.3217, 0.6689], ["Zn", 0.1045, 0.0209, 0.6617], ["O", 0.1007, 0.2566, 0.7949], ["Zn", 0.0165, 0.696, 0.9432], ["O", 0.7334, 0.9201, 0.7006], ["O", 0.3191, 0.6536, 0.9638], ["Si", 0.4175, 0.131, 0.7756], ["Si", 0.5311, 0.4357, 0.8876], ["O", 0.1579, 0.3281, 0.5999], ["O", 0.2397, 0.2797, 0.6976], ["Zn", 0.3199, 0.0178, 0.6213], ["O", 0.668, 0.826, 0.6003], ["O", 0.5966, 0.777, 0.8619], ["O", 0.9854, 0.337, 0.8753], ["O", 0.8558, 0.2192, 0.9333], ["O", 0.7531, 0.0997, 0.7465], ["O", 0.0052, 0.8438, 0.6417], ["Zn", 0.0022, 0.7057, 0.7126], ["O", 0.4928, 0.0014, 0.6029], ["Zn", 0.6518, 0.7306, 0.6853], ["O", 0.5306, 0.3712, 0.6986], ["O", 0.3765, 0.4689, 0.7507], ["O", 0.8139, 0.3047, 0.6429], ["O", 0.6688, 0.3838, 0.826], ["O", 0.6887, 0.3197, 0.5994], ["Zn", 0.9435, 0.2232, 0.7333], ["O", 0.1671, 0.8351, 0.9643], ["O", 0.9692, 0.8468, 0.8723], ["O", 0.8301, 0.6484, 0.9617], ["Si", 0.054, 0.9602, 0.896], ["O", 0.1657, 0.509, 0.6558], ["O", 0.8738, 0.0286, 0.8434], ["O", 0.1471, 0.8562, 0.5983], ["O", 0.572, 0.3959, 0.916], ["O", 0.9996, 0.072, 0.9013], ["O", 0.162, 0.512, 0.9206], ["Zn", 0.2469, 0.3021, 0.7673], ["O", 0.0073, 0.0312, 0.963], ["Si", 0.1589, 0.1387, 0.7163], ["O", 0.1705, 0.173, 0.8488], ["O", 0.8643, 0.711, 0.5968], ["Zn", 0.0068, 0.1783, 0.8683], ["Zn", 0.8762, 0.6601, 0.8881], ["Zn", 0.9501, 0.5156, 0.7557], ["Si", 0.2918, 0.1507, 0.8625], ["Zn", 0.6861, 0.1188, 0.6194], ["O", 0.9643, 0.5783, 0.6807], ["Zn", 0.1489, 0.1252, 0.811], ["Zn", 0.9905, 0.1497, 0.6148], ["O", 0.0618, 0.9149, 0.8094], ["Zn", 0.6828, 0.6855, 0.9463], ["O", 0.8105, 0.6905, 0.6998], ["O", 0.2892, 0.6445, 0.598], ["O", 0.3331, 0.3895, 0.6487], ["Zn", 0.8656, 0.8796, 0.7202], ["O", 0.1944, 0.8068, 0.7007], ["Zn", 0.378, 0.5769, 0.6584], ["O", 0.3212, 0.9633, 0.7672], ["O", 0.5261, 0.833, 0.7565], ["O", 0.4645, 0.5384, 0.8899], ["Zn", 0.2319, 0.9112, 0.8188], ["Si", 0.0028, 0.8476, 0.6092], ["Zn", 0.1603, 0.9968, 0.9504], ["O", 0.324, 0.1629, 0.963], ["Zn", 0.3847, 0.8082, 0.6186], ["O", 0.5243, 0.1115, 0.7956], ["Zn", 0.9457, 0.111, 0.9367], ["O", 0.0445, 0.8695, 0.9218], ["O", 0.9074, 0.548, 0.9146], ["O", 0.0721, 0.4645, 0.8161], ["O", 0.5095, 0.4987, 0.5986], ["Si", 0.1752, 0.5138, 0.9529], ["O", 0.6829, 0.9201, 0.8064], ["O", 0.4906, 0.7541, 0.6415], ["Si", 0.7481, 0.5315, 0.8402], ["O", 0.5244, 0.5103, 0.9629], ["Si", 0.816, 0.4125, 0.6201], ["O", 0.0246, 0.1378, 0.6519], ["Si", 0.5767, 0.713, 0.8921], ["Zn", 0.3926, 0.2862, 0.6696], ["Zn", 0.4597, 0.3288, 0.948], ["O", 0.8038, 0.4082, 0.7296], ["Si", 0.7582, 0.0524, 0.8273], ["O", 0.34, 0.8243, 0.8159], ["Si", 0.653, 0.8338, 0.6323], ["Zn", 0.7203, 0.4913, 0.7094], ["O", 0.0912, 0.1791, 0.7413], ["O", 0.2747, 0.0991, 0.7254], ["Zn", 0.4612, 0.9073, 0.7855], ["O", 0.7548, 0.6712, 0.826], ["O", 0.4785, 0.0215, 0.7085], ["O", 0.4642, 0.6139, 0.6933], ["O", 0.036, 0.0052, 0.6998]]}, "structure_after_r2scan": {"lattice_angstrom": [[9.567, 5.524, 0.0], [-9.567, 5.524, 0.0], [0.0, 0.0, 49.88]], "sites_fractional": [["Ga", 0.9926, 0.4999, 0.5638], ["Ga", 0.1648, 0.8351, 0.5614], ["Ga", 0.9988, 0.001, 0.5605], ["Ga", 0.1634, 0.3342, 0.5623], ["Ga", 0.3267, 0.6623, 0.5625], ["Ga", 0.3318, 0.1664, 0.5634], ["Ga", 0.501, 0.5013, 0.5621], ["Ga", 0.6656, 0.8341, 0.5637], ["Ga", 0.4985, 0.001, 0.5646], ["Ga", 0.6641, 0.3313, 0.5626], ["Ga", 0.835, 0.6724, 0.56], ["Ga", 0.8326, 0.1668, 0.5615], ["N", 0.1593, 0.6653, 0.5499], ["N", 0.3337, 0.0004, 0.5502], ["N", 0.1658, 0.1685, 0.5496], ["N", 0.3322, 0.4991, 0.5496], ["N", 0.4969, 0.8328, 0.5512], ["N", 0.4991, 0.3322, 0.5497], ["N", 0.6662, 0.6695, 0.5495], ["N", 0.8308, 0.9981, 0.5492], ["N", 0.6634, 0.1643, 0.5498], ["N", 0.8296, 0.5011, 0.5499], ["N", 0.0013, 0.8367, 0.5478], ["N", 0.9985, 0.3377, 0.5497], ["Ga", 0.1652, 0.6661, 0.5107], ["Ga", 0.3342, 0.0005, 0.5109], ["Ga", 0.1672, 0.1673, 0.5105], ["Ga", 0.3332, 0.4998, 0.5106], ["Ga", 0.4998, 0.8338, 0.5114], ["Ga", 0.4999, 0.333, 0.5108], ["Ga", 0.6662, 0.6673, 0.5104], ["Ga", 0.8325, 0.9992, 0.5104], ["Ga", 0.6656, 0.1658, 0.5108], ["Ga", 0.8331, 0.4996, 0.5105], ["Ga", 0.0006, 0.834, 0.5095], ["Ga", 0.0002, 0.3344, 0.5106], ["N", 0.0, 0.5, 0.4976], ["N", 0.1667, 0.8333, 0.4976], ["N", 0.0, 0.0, 0.4976], ["N", 0.1667, 0.3333, 0.4976], ["N", 0.3333, 0.6667, 0.4976], ["N", 0.3333, 0.1667, 0.4976], ["N", 0.5, 0.5, 0.4976], ["N", 0.6667, 0.8333, 0.4976], ["N", 0.5, 0.0, 0.4976], ["N", 0.6667, 0.3333, 0.4976], ["N", 0.8333, 0.6667, 0.4976], ["N", 0.8333, 0.1667, 0.4976], ["Ga", 0.0, 0.5, 0.4584], ["Ga", 0.1667, 0.8333, 0.4584], ["Ga", 0.0, 0.0, 0.4584], ["Ga", 0.1667, 0.3333, 0.4584], ["Ga", 0.3333, 0.6667, 0.4584], ["Ga", 0.3333, 0.1667, 0.4584], ["Ga", 0.5, 0.5, 0.4584], ["Ga", 0.6667, 0.8333, 0.4584], ["Ga", 0.5, 0.0, 0.4584], ["Ga", 0.6667, 0.3333, 0.4584], ["Ga", 0.8333, 0.6667, 0.4584], ["Ga", 0.8333, 0.1667, 0.4584], ["N", 0.1667, 0.6667, 0.4455], ["N", 0.3333, 1.0, 0.4455], ["N", 0.1667, 0.1667, 0.4455], ["N", 0.3333, 0.5, 0.4455], ["N", 0.5, 0.8333, 0.4455], ["N", 0.5, 0.3333, 0.4455], ["N", 0.6667, 0.6667, 0.4455], ["N", 0.8333, 1.0, 0.4455], ["N", 0.6667, 0.1667, 0.4455], ["N", 0.8333, 0.5, 0.4455], ["N", 0.0, 0.8333, 0.4455], ["N", 1.0, 0.3333, 0.4455], ["Ga", 0.1667, 0.6667, 0.4063], ["Ga", 0.3333, 1.0, 0.4063], ["Ga", 0.1667, 0.1667, 0.4063], ["Ga", 0.3333, 0.5, 0.4063], ["Ga", 0.5, 0.8333, 0.4063], ["Ga", 0.5, 0.3333, 0.4063], ["Ga", 0.6667, 0.6667, 0.4063], ["Ga", 0.8333, 1.0, 0.4063], ["Ga", 0.6667, 0.1667, 0.4063], ["Ga", 0.8333, 0.5, 0.4063], ["Ga", 0.0, 0.8333, 0.4063], ["Ga", 1.0, 0.3333, 0.4063], ["N", 0.0, 0.5, 0.3935], ["N", 0.1667, 0.8333, 0.3935], ["N", 0.0, 0.0, 0.3935], ["N", 0.1667, 0.3333, 0.3935], ["N", 0.3333, 0.6667, 0.3935], ["N", 0.3333, 0.1667, 0.3935], ["N", 0.5, 0.5, 0.3935], ["N", 0.6667, 0.8333, 0.3935], ["N", 0.5, 0.0, 0.3935], ["N", 0.6667, 0.3333, 0.3935], ["N", 0.8333, 0.6667, 0.3935], ["N", 0.8333, 0.1667, 0.3935], ["Ga", 0.0, 0.5, 0.3542], ["Ga", 0.1667, 0.8333, 0.3542], ["Ga", 0.0, 0.0, 0.3542], ["Ga", 0.1667, 0.3333, 0.3542], ["Ga", 0.3333, 0.6667, 0.3542], ["Ga", 0.3333, 0.1667, 0.3542], ["Ga", 0.5, 0.5, 0.3542], ["Ga", 0.6667, 0.8333, 0.3542], ["Ga", 0.5, 0.0, 0.3542], ["Ga", 0.6667, 0.3333, 0.3542], ["Ga", 0.8333, 0.6667, 0.3542], ["Ga", 0.8333, 0.1667, 0.3542], ["N", 0.1667, 0.6667, 0.3414], ["N", 0.3333, 1.0, 0.3414], ["N", 0.1667, 0.1667, 0.3414], ["N", 0.3333, 0.5, 0.3414], ["N", 0.5, 0.8333, 0.3414], ["N", 0.5, 0.3333, 0.3414], ["N", 0.6667, 0.6667, 0.3414], ["N", 0.8333, 1.0, 0.3414], ["N", 0.6667, 0.1667, 0.3414], ["N", 0.8333, 0.5, 0.3414], ["N", 0.0, 0.8333, 0.3414], ["N", 1.0, 0.3333, 0.3414], ["H", 0.3333, 1.0, 0.3209], ["H", 0.1667, 0.1667, 0.3209], ["H", 0.3333, 0.5, 0.3209], ["H", 0.5, 0.8333, 0.3209], ["H", 0.6667, 0.6667, 0.3209], ["H", 0.6667, 0.1667, 0.3209], ["H", 0.8333, 0.5, 0.3209], ["H", 0.0, 0.8333, 0.3209], ["H", 1.0, 0.3333, 0.3209], ["Ga", 0.0041, 0.5038, 0.0005], ["Ga", 0.169, 0.8333, 0.0005], ["Ga", 0.0008, 0.0041, 0.9989], ["Ga", 0.1716, 0.3354, 0.9997], ["Ga", 0.3342, 0.6667, 0.0014], ["Ga", 0.3348, 0.1676, 0.9997], ["Ga", 0.5051, 0.5051, 0.9991], ["Ga", 0.666, 0.8331, 0.9993], ["Ga", 0.4993, 0.9981, 0.9983], ["Ga", 0.668, 0.3355, 0.9993], ["Ga", 0.8354, 0.6676, 0.9986], ["Ga", 0.8352, 0.1683, 0.0067], ["N", 0.1687, 0.6676, 0.0141], ["N", 0.3372, 0.0021, 0.0126], ["N", 0.1683, 0.1692, 0.0128], ["N", 0.3372, 0.5012, 0.0132], ["N", 0.5002, 0.8341, 0.0128], ["N", 0.5023, 0.335, 0.0124], ["N", 0.6717, 0.67, 0.0128], ["N", 0.8331, 0.0002, 0.0129], ["N", 0.6663, 0.1671, 0.0125], ["N", 0.8358, 0.5005, 0.0122], ["N", 0.0, 0.836, 0.0122], ["N", 0.0026, 0.3353, 0.0132], ["Ga", 0.1673, 0.6674, 0.0525], ["Ga", 0.334, 0.0004, 0.0516], ["Ga", 0.1671, 0.167, 0.0517], ["Ga", 0.3346, 0.5002, 0.052], ["Ga", 0.5, 0.8336, 0.0518], ["Ga", 0.4998, 0.3337, 0.0515], ["Ga", 0.6674, 0.6667, 0.0516], ["Ga", 0.8334, 0.9978, 0.0525], ["Ga", 0.6644, 0.1665, 0.0524], ["Ga", 0.8335, 0.5005, 0.0516], ["Ga", 0.9995, 0.8333, 0.0514], ["Ga", 0.0024, 0.3355, 0.0527], ["N", 0.0, 0.5, 0.0649], ["N", 0.1667, 0.8333, 0.0649], ["N", 0.0, 0.0, 0.0649], ["N", 0.1667, 0.3333, 0.0649], ["N", 0.3333, 0.6667, 0.0649], ["N", 0.3333, 0.1667, 0.0649], ["N", 0.5, 0.5, 0.0649], ["N", 0.6667, 0.8333, 0.0649], ["N", 0.5, 0.0, 0.0649], ["N", 0.6667, 0.3333, 0.0649], ["N", 0.8333, 0.6667, 0.0649], ["N", 0.8333, 0.1667, 0.0649], ["Ga", 0.0, 0.5, 0.1041], ["Ga", 0.1667, 0.8333, 0.1041], ["Ga", 0.0, 0.0, 0.1041], ["Ga", 0.1667, 0.3333, 0.1041], ["Ga", 0.3333, 0.6667, 0.1041], ["Ga", 0.3333, 0.1667, 0.1041], ["Ga", 0.5, 0.5, 0.1041], ["Ga", 0.6667, 0.8333, 0.1041], ["Ga", 0.5, 0.0, 0.1041], ["Ga", 0.6667, 0.3333, 0.1041], ["Ga", 0.8333, 0.6667, 0.1041], ["Ga", 0.8333, 0.1667, 0.1041], ["N", 0.1667, 0.6667, 0.117], ["N", 0.3333, 1.0, 0.117], ["N", 0.1667, 0.1667, 0.117], ["N", 0.3333, 0.5, 0.117], ["N", 0.5, 0.8333, 0.117], ["N", 0.5, 0.3333, 0.117], ["N", 0.6667, 0.6667, 0.117], ["N", 0.8333, 1.0, 0.117], ["N", 0.6667, 0.1667, 0.117], ["N", 0.8333, 0.5, 0.117], ["N", 0.0, 0.8333, 0.117], ["N", 1.0, 0.3333, 0.117], ["Ga", 0.1667, 0.6667, 0.1562], ["Ga", 0.3333, 1.0, 0.1562], ["Ga", 0.1667, 0.1667, 0.1562], ["Ga", 0.3333, 0.5, 0.1562], ["Ga", 0.5, 0.8333, 0.1562], ["Ga", 0.5, 0.3333, 0.1562], ["Ga", 0.6667, 0.6667, 0.1562], ["Ga", 0.8333, 1.0, 0.1562], ["Ga", 0.6667, 0.1667, 0.1562], ["Ga", 0.8333, 0.5, 0.1562], ["Ga", 0.0, 0.8333, 0.1562], ["Ga", 1.0, 0.3333, 0.1562], ["N", 0.0, 0.5, 0.169], ["N", 0.1667, 0.8333, 0.169], ["N", 0.0, 0.0, 0.169], ["N", 0.1667, 0.3333, 0.169], ["N", 0.3333, 0.6667, 0.169], ["N", 0.3333, 0.1667, 0.169], ["N", 0.5, 0.5, 0.169], ["N", 0.6667, 0.8333, 0.169], ["N", 0.5, 0.0, 0.169], ["N", 0.6667, 0.3333, 0.169], ["N", 0.8333, 0.6667, 0.169], ["N", 0.8333, 0.1667, 0.169], ["Ga", 0.0, 0.5, 0.2083], ["Ga", 0.1667, 0.8333, 0.2083], ["Ga", 0.0, 0.0, 0.2083], ["Ga", 0.1667, 0.3333, 0.2083], ["Ga", 0.3333, 0.6667, 0.2083], ["Ga", 0.3333, 0.1667, 0.2083], ["Ga", 0.5, 0.5, 0.2083], ["Ga", 0.6667, 0.8333, 0.2083], ["Ga", 0.5, 0.0, 0.2083], ["Ga", 0.6667, 0.3333, 0.2083], ["Ga", 0.8333, 0.6667, 0.2083], ["Ga", 0.8333, 0.1667, 0.2083], ["N", 0.1667, 0.6667, 0.2211], ["N", 0.3333, 1.0, 0.2211], ["N", 0.1667, 0.1667, 0.2211], ["N", 0.3333, 0.5, 0.2211], ["N", 0.5, 0.8333, 0.2211], ["N", 0.5, 0.3333, 0.2211], ["N", 0.6667, 0.6667, 0.2211], ["N", 0.8333, 1.0, 0.2211], ["N", 0.6667, 0.1667, 0.2211], ["N", 0.8333, 0.5, 0.2211], ["N", 0.0, 0.8333, 0.2211], ["N", 1.0, 0.3333, 0.2211], ["H", 0.3333, 1.0, 0.2416], ["H", 0.1667, 0.1667, 0.2416], ["H", 0.3333, 0.5, 0.2416], ["H", 0.5, 0.8333, 0.2416], ["H", 0.6667, 0.6667, 0.2416], ["H", 0.6667, 0.1667, 0.2416], ["H", 0.8333, 0.5, 0.2416], ["H", 0.0, 0.8333, 0.2416], ["H", 1.0, 0.3333, 0.2416], ["O", 0.7116, 0.7378, 0.9083], ["Zn", 0.9154, 0.871, 0.8374], ["Zn", 0.4557, 0.6453, 0.7671], ["O", 0.3081, 0.0941, 0.6591], ["O", 0.2318, 0.054, 0.8883], ["O", 0.2831, 0.845, 0.6463], ["Zn", 0.2899, 0.6134, 0.8932], ["Zn", 0.9858, 0.834, 0.7751], ["O", 0.0254, 0.7165, 0.752], ["O", 0.7109, 0.7393, 0.6472], ["Zn", 0.5755, 0.1918, 0.8309], ["O", 0.363, 0.0847, 0.8413], ["O", 0.1694, 0.3705, 0.9638], ["Zn", 0.8492, 0.072, 0.6748], ["Zn", 0.7073, 0.2472, 0.7532], ["Zn", 0.1573, 0.6811, 0.6671], ["Zn", 0.4685, 0.8567, 0.8498], ["Zn", 0.686, 0.1591, 0.9489], ["Zn", 0.3508, 0.957, 0.678], ["O", 0.9179, 0.5823, 0.8496], ["O", 0.98, 0.3689, 0.7674], ["O", 0.0412, 0.5213, 0.9639], ["O", 0.3232, 0.192, 0.7868], ["O", 0.8593, 0.2111, 0.8114], ["Zn", 0.9166, 0.3893, 0.6751], ["Zn", 0.4962, 0.8187, 0.9461], ["O", 0.948, 0.2584, 0.6942], ["Zn", 0.6096, 0.7178, 0.8245], ["Zn", 0.2815, 0.62, 0.8223], ["O", 0.7772, 0.5197, 0.6356], ["O", 0.4377, 0.2994, 0.872], ["O", 0.7184, 0.992, 0.6438], ["O", 0.6646, 0.3154, 0.9622], ["O", 0.6401, 0.0588, 0.8437], ["Zn", 0.6758, 0.5983, 0.617], ["O", 0.5285, 0.2381, 0.7522], ["Zn", 0.6024, 0.9595, 0.7218], ["Si", 0.0094, 0.3261, 0.7976], ["O", 0.4398, 0.626, 0.8053], ["Zn", 0.2689, 0.912, 0.7323], ["O", 0.4768, 0.7598, 0.9089], ["Zn", 0.7411, 0.9457, 0.7681], ["Zn", 0.8684, 0.6722, 0.6615], ["O", 0.8541, 0.868, 0.7578], ["Zn", 0.0024, 0.4692, 0.8502], ["Zn", 0.3368, 0.3384, 0.6125], ["O", 0.9647, 0.4859, 0.6024], ["O", 0.9992, 0.9866, 0.5983], ["Zn", 0.4739, 0.1922, 0.7152], ["O", 0.5285, 0.9968, 0.9618], ["O", 0.6617, 0.8302, 0.963], ["O", 0.6886, 0.5256, 0.8705], ["Zn", 0.7557, 0.4742, 0.9384], ["O", 0.8414, 0.1589, 0.5974], ["O", 0.2881, 0.678, 0.8596], ["Zn", 0.4095, 0.4528, 0.7141], ["Zn", 0.9601, 0.3861, 0.9105], ["O", 0.3295, 0.1699, 0.6], ["Zn", 0.1393, 0.4849, 0.6164], ["Zn", 0.1351, 0.3204, 0.6693], ["Zn", 0.1039, 0.0213, 0.6616], ["O", 0.1097, 0.2594, 0.7949], ["Zn", 0.0214, 0.6974, 0.9432], ["O", 0.7329, 0.9212, 0.701], ["O", 0.3218, 0.6533, 0.9637], ["Si", 0.4233, 0.1349, 0.7753], ["Si", 0.5421, 0.4417, 0.8873], ["O", 0.1551, 0.3279, 0.5997], ["O", 0.2401, 0.2785, 0.6975], ["Zn", 0.3192, 0.0196, 0.6215], ["O", 0.6662, 0.8262, 0.6004], ["O", 0.5964, 0.7816, 0.8615], ["O", 0.9965, 0.3411, 0.875], ["O", 0.8583, 0.2149, 0.9329], ["O", 0.7565, 0.1071, 0.7466], ["O", 0.0023, 0.8435, 0.6419], ["Zn", 0.9993, 0.7004, 0.7126], ["O", 0.4909, 0.0021, 0.6028], ["Zn", 0.6484, 0.7315, 0.6858], ["O", 0.5322, 0.3706, 0.6984], ["O", 0.383, 0.4722, 0.7506], ["O", 0.8123, 0.3039, 0.6421], ["O", 0.6777, 0.3897, 0.8253], ["O", 0.6859, 0.3219, 0.5991], ["Zn", 0.9478, 0.2311, 0.7334], ["O", 0.1711, 0.8357, 0.9645], ["O", 0.9788, 0.8479, 0.8721], ["O", 0.8341, 0.65, 0.9613], ["Si", 0.0641, 0.9618, 0.8957], ["O", 0.1594, 0.5072, 0.6558], ["O", 0.8837, 0.0338, 0.8433], ["O", 0.145, 0.8559, 0.5983], ["O", 0.5814, 0.4043, 0.9161], ["O", 0.0103, 0.0737, 0.9011], ["O", 0.1664, 0.5097, 0.9207], ["Zn", 0.253, 0.3046, 0.7669], ["O", 0.009, 0.028, 0.9628], ["Si", 0.1577, 0.1379, 0.7164], ["O", 0.1831, 0.1799, 0.8491], ["O", 0.8623, 0.7104, 0.5969], ["Zn", 0.0179, 0.1822, 0.8683], ["Zn", 0.9008, 0.66, 0.8865], ["Zn", 0.9638, 0.5266, 0.7571], ["Si", 0.3036, 0.1548, 0.8625], ["Zn", 0.6846, 0.1175, 0.6198], ["O", 0.9617, 0.5782, 0.6806], ["Zn", 0.1599, 0.131, 0.8115], ["Zn", 0.9883, 0.1489, 0.6149], ["O", 0.07, 0.9197, 0.8094], ["Zn", 0.6849, 0.6866, 0.9457], ["O", 0.8076, 0.6898, 0.7001], ["O", 0.2861, 0.644, 0.598], ["O", 0.3303, 0.3892, 0.6487], ["Zn", 0.8655, 0.8785, 0.7201], ["O", 0.1937, 0.8044, 0.7012], ["Zn", 0.3743, 0.5763, 0.6584], ["O", 0.3262, 0.9663, 0.7677], ["O", 0.5332, 0.838, 0.7564], ["O", 0.4724, 0.5415, 0.8885], ["Zn", 0.2419, 0.9173, 0.8182], ["Si", 0.0008, 0.847, 0.6094], ["Zn", 0.1653, 0.9979, 0.9504], ["O", 0.3284, 0.1651, 0.9627], ["Zn", 0.3821, 0.8088, 0.6185], ["O", 0.536, 0.1195, 0.7945], ["Zn", 0.9468, 0.1052, 0.9361], ["O", 0.0548, 0.8704, 0.9213], ["O", 0.9165, 0.5483, 0.9144], ["O", 0.0837, 0.4696, 0.8155], ["O", 0.5074, 0.4983, 0.5986], ["Si", 0.1785, 0.513, 0.9529], ["O", 0.6939, 0.9252, 0.8062], ["O", 0.4869, 0.7522, 0.6412], ["Si", 0.7577, 0.5357, 0.84], ["O", 0.5285, 0.5113, 0.963], ["Si", 0.8134, 0.4127, 0.6196], ["O", 0.0222, 0.1372, 0.652], ["Si", 0.5777, 0.7169, 0.8919], ["Zn", 0.3928, 0.2878, 0.6695], ["Zn", 0.4672, 0.3303, 0.9478], ["O", 0.808, 0.4226, 0.7333], ["Si", 0.7683, 0.058, 0.8271], ["O", 0.3509, 0.8302, 0.816], ["Si", 0.65, 0.8327, 0.6324], ["Zn", 0.7177, 0.4912, 0.7112], ["O", 0.0924, 0.1815, 0.7413], ["O", 0.2719, 0.0962, 0.7256], ["Zn", 0.4717, 0.9135, 0.7855], ["O", 0.7644, 0.6763, 0.8262], ["O", 0.4796, 0.0229, 0.7077], ["O", 0.4607, 0.6117, 0.6931], ["O", 0.0355, 0.0055, 0.6997]]}, "definitions": "The barrier for holes is the channel's valence edge less the insulator's, and that for electrons is the insulator's conduction edge less the channel's. By our own rule, the glass's valence edge passes over one filled level for every 20 anions, which in oxides usually puts it 0.2 to 0.7 eV under the highest, and with nitrogen can put it further. Its conduction edge passes over up to as many empty levels that are spread over fewer than ten atoms.", "run_times": ["r²SCAN and HSE06 on the channel's crystal (4 atoms): 11 s on 16 vCPUs (Intel Xeon).", "melt, quench and vibrations of the glass with PET-MAD, 6 runs (132 atoms): 2,754 to 3,947 s each on 4 vCPUs (AMD EPYC).", "r²SCAN relaxation of the glass in the DFT code, 6 runs (132 atoms): 155 to 936 s each on 16 vCPUs (AMD EPYC, Intel Xeon).", "levels of the glass in the DFT code, once with HSE06 and twice with dielectric-dependent PBE0, 6 runs (132 atoms): 481 to 1,036 s each on 16 vCPUs (AMD EPYC, Intel Xeon).", "melt and quench of the insulator on the channel with PET-MAD, 10 runs (320 atoms): 1,332 to 3,681 s each on 16 vCPUs (AMD EPYC).", "r²SCAN relaxation of the stack in the DFT code, 10 runs (410 atoms): 461 to 967 s each on 16 vCPUs (AMD EPYC, Intel Xeon)."]}